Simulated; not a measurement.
{"formula": "SrF2", "space_group": "Fm-3m", "property": "relaxed structure and ground state", "method": {"name": "vdW-DF-cx", "program": "VASP 6.6.1", "in_general": "The crystal is relaxed with density functional theory in VASP, a plane-wave PAW code, using vdW-DF-cx, a nonlocal van der Waals functional, with spin. DFT starts from a learned potential's guess (PET-MAD or PET-OMat) where that lies near the starting structure, and from the starting structure too where the guess goes far. A few collinear magnetic orders are tried wherever a moment survives, and the relaxation keeps the starting symmetry unless such an order lowers it. All this is at 0 K, for perfectly ordered crystals, without zero-point energy, spin–orbit coupling or a Hubbard U. VASP gives the energies, forces and stresses, and our own optimiser moves the atoms and the cell, with the stress corrected for the finite cutoff."}, "structure": {"cell": {"a": 5.792}, "sites": [["Sr", "4a", 0, 0, 0], ["F", "8c", 0.25, 0.25, 0.25]], "relaxed_in": "vdW-DF-cx", "starting_structure": "a measured one from the Crystallography Open Database", "before_relaxation": {"space_group": "Fm-3m", "cell": {"a": 5.8}, "sites": [["Sr", "4a", 0, 0, 0], ["F", "8c", 0.25, 0.25, 0.25]]}}, "values": {"volume_Å3_per_atom": 16.2, "density_g_per_cm3": 4.29, "formation_energy_eV_per_atom": -4.033, "band_gap_eV": 7.04, "least_direct_gap_eV": 7.14, "magnetic_order": "none"}, "measured": ["Measured at an unlisted temperature: a = 5.800 Å (Wyckoff, Crystal Structures, volume 1, 1963; COD 9009043). The relaxed volume is 0.4% smaller."], "notes_on_the_results": {"notes": ["Relaxed SrF₂: space group Fm-3m, 3 atoms in the primitive cell, 16.20 Å³ per atom, 4.29 g/cm³", "Neighbours: Sr has 8 F at 2.51 Å [SrF₈ cube]. F has 4 Sr at 2.51 Å.", "Formation energy: −4.033 eV per atom, from fcc Sr (space group Fm-3m) and F₂ molecules.", "Magnetism: no moments survive from a start with parallel spins.", "Band gap (vdW-DF-cx): 7.04 eV, indirect, from X to Γ. The least direct gap is 7.14 eV, at Γ."]}, "run_times": {"this_calculation": ["VASP, vdW-DF-cx single point, 2 runs (3 atoms): 11 s (432 k-points) and 13 s (5×5×5 k-mesh, spin-polarised, light settings) on 16 vCPUs (AMD EPYC).", "The learned potential PET-OMat, finite-difference Hessian to precondition DFT's relaxation (3 atoms): 12 s on 4 vCPUs (AMD EPYC).", "VASP, vdW-DF-cx relaxation (3 atoms, 5×5×5 k-mesh, 3 steps): 22 s on 16 vCPUs (AMD EPYC).", "VASP, vdW-DF-cx single point with band energies (3 atoms, 6×6×6 k-mesh, bands at 51 k-points): 25 s on 16 vCPUs (Intel Xeon).", "Together these used 20 vCPU-minutes."]}}